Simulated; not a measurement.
{"formula": "Cu6Hg3Sb4S12", "space_group": "R3", "property": "Bader charges", "method": {"name": "r²SCAN, with Bader's analysis of the density", "program": "our DFT code", "known_error": "In our tests on over 100 crystals, our DFT code's and VASP's mean charges of an element differed by 0.01 e in the median, and by about 0.3 e at most, in perchlorates, where our DFT code's match a calculation with all the electrons."}, "notes": ["Sites are numbered by element in the order of the structure's list, and are given only where an element's atoms differ by 0.05 e or more.", "A Bader charge is not an oxidation state: in a salt it's usually smaller, and in an alloy it also counts how the atoms share the space.", "Our own script averages the atoms' charges, and gives any maximum of the density on a bond between two like atoms of a non-metal or metalloid to those atoms.", "The values leave out spin–orbit coupling.", "The remaining notes are on the crystal's structure and ground state.", "r²SCAN puts Cu's and Ag's filled d levels too high, so such a compound's gap is typically 0.6 to 1.1 eV too narrow, and can close."], "caution": "The crystal's structure or ground state is in some doubt; see the notes after the results.", "values": {"mean_charges_e": {"Cu": 0.55, "Hg": 0.55, "Sb": 1.04, "S": -0.76}, "charges_of_unlike_sites_e": {"S1": -0.76, "S2": -0.75, "S3": -0.71, "S4": -0.82}, "mean_basin_volumes_Å3": {"Cu": 13.9, "Hg": 24.1, "Sb": 24.7, "S": 24.1}}, "structure": {"cell": {"a": 14.076, "c": 9.511}, "sites": [["Cu", "9b", 0.0305, 0.4386, 0], ["Cu", "9b", 0.0512, 0.8931, 0.6725], ["Hg", "9b", 0.106, 0.7443, 0.0066], ["Sb", "3a", 0, 0, 0.3059], ["Sb", "9b", 0.1657, 0.049, 0.9954], ["S", "9b", 0.027, 0.4236, 0.759], ["S", "9b", 0.0623, 0.8864, 0.4304], ["S", "9b", 0.1047, 0.764, 0.7312], ["S", "9b", 0.1899, 0.0612, 0.7392]], "relaxed_in": "r²SCAN", "starting_structure": "a calculated one from the Materials Project"}, "ground_state": {"method": "r²SCAN", "program": "our DFT code", "energy_above_hull_meV_per_atom": 16, "magnetic_order": "none"}, "notes_on_the_results": {"notes": ["The remaining notes are on the crystal's structure and ground state.", "The ground state's band edges weren't searched for again with spin–orbit coupling, so its gap with that may be too wide."]}, "run_times": {"this_property": ["Our DFT code, r²SCAN single point with Bader charges (25 atoms, 80 k-points): 25 s on 16 vCPUs (AMD EPYC)."]}}